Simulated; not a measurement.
{"formula": "MgSn2O5", "space_group": "Cmcm", "property": "point defect", "of": {"defect": "N on O's site", "site": ["O", "8f", 0, 0.3059, 0.0642]}, "method": {"name": "r²SCAN supercell at one k-point, searched from several starting structures in PBEsol, corrected for its size, and set against HSE06's band edges", "program": "VASP 6.6.1, with our DFT code for the band edges and the permittivity, our DFT code for the search for higher spins, and pydefect 0.10.1 for the correction", "known_error": "Twenty-four acceptors' levels were 0.26 eV from measured ones on average, and mostly too deep; formation energies were 0.5 eV off for Schottky and Frenkel pairs, nearly all in halides, and a like calculation of neutral oxygen vacancies was 0.8 eV off."}, "notes": ["The remaining notes are on the crystal's structure and ground state.", "The gap in r²SCAN is typically 20 to 30% too narrow, by our tests."], "caution": "Some of these results are doubtful; see the notes after them.", "structure": {"cell": {"a": 3.941, "b": 10.319, "c": 10.214}, "sites": [["Mg", "4c", 0, 0.1877, 0.25], ["Sn", "8f", 0, 0.1356, 0.5666], ["O", "4c", 0, 0.7745, 0.25], ["O", "8f", 0, 0.0516, 0.1151], ["O", "8f", 0, 0.3059, 0.0642]], "relaxed_in": "r²SCAN", "starting_structure": "a calculated one from the Materials Project"}, "values": {"host_band_gap_eV": 3.6, "stable_charges": [1, 0, -1], "transition_levels": [{"charges": "+1/0", "above_valence_band_eV": null, "below_conduction_band_eV": null}, {"charges": "0/-1", "above_valence_band_eV": 2.12, "below_conduction_band_eV": 1.48}], "formation_energy_with_fermi_level_at_valence_band_top_eV": {"+1": null, "0": 3.05, "-1": 5.18}, "formation_energy_with_fermi_level_in_mid_gap_eV": 3.05, "growth_for_these_energies": {"favours_the_defect": "most", "chemical_potentials_from_elements_at_0_K_eV": {"N": -1.03, "O": -2.8}, "in_equilibrium_with": ["the phases into which the crystal would decompose, in its place", "N₂ gas at 1000 K and 1 bar", "elemental Sn", "solid SnO₂ from the Materials Project"]}, "unpaired_electrons": {"+1": null, "0": 1, "-1": 0}, "capture_of_a_carrier": {"charge_before": -1, "captures": "hole", "zero_phonon_line_eV": 2.12, "relaxation_energy_eV": null, "mean_phonon_energy_meV": null, "huang_rhys_factor": null, "classical_barrier_to_nonradiative_capture_eV": null, "emission_peak_if_radiative_eV": null, "emission_width_at_300_K_eV": null}}, "ground_state": {"method": "r²SCAN", "program": "our DFT code", "energy_above_hull_meV_per_atom": 57, "magnetic_order": "none"}, "notes_on_the_results": {"notes": ["Charges from +1 to −1 were calculated, in a supercell of 80 atoms whose images lie 10.2 Å apart. There, at one mean-value k-point, away from Γ, VASP relaxed eleven defect structures with PBEsol, and then, with r²SCAN, the best at each charge that the defect held. A relaxation stops, often at its first step in the second functional, once it is predicted to gain under 4 meV more in the first or 8 meV in the second, and that gain is counted. One that runs out of steps may have up to 50 meV left. The size correction (after Kumagai and Oba) uses a static permittivity of 8.1 to 10.8 by axis. Of three sites it is on the one that is lowest at a charge of −1, by 0.26 and 0.96 eV in PBEsol. Its other charges were started only there, and on another site its levels may differ.", "Aligned by the mean electrostatic potential, HSE06's valence-band top lies 0.76 eV below r²SCAN's, and its conduction-band bottom 0.21 eV above r²SCAN's, whose gap is 2.62 eV with the supercell's settings. These values leave out spin–orbit coupling, which hardly changes the ground state's gap. Unless it is said below, a deep level stays put while those edges move, so its depth changes by that edge's shift.", "At a charge of −1, it has 3 Sn at 2.02 to 2.12 Å and 1 Mg at 2.20 Å, where O had 3 Sn at 2.06 to 2.21 Å and 1 Mg at 2.26 Å. At a charge of 0, with one unpaired electron and 73% of the atoms' spin on one N, it has 3 Sn at 2.09 to 2.19 Å and 1 Mg at 2.52 Å, where O had 3 Sn at 2.06 to 2.21 Å and 1 Mg at 2.26 Å. At a charge of +1, with two unpaired electrons and 71% of the atoms' spin on one N, it has 2 Sn at 2.12 Å and 1 Mg at 2.57 Å, where O had 3 Sn at 2.06 to 2.21 Å and 1 Mg at 2.26 Å (of which 1 Sn is now 2.66 Å away), and lies 0.4 Å off the site.", "These energies put the crystal 57 meV per atom above its competing phases of other formulas, so it is taken as level with them, which narrows the chemical potentials' range or fixes them.", "Where a closed shell's last filled and first empty orbitals lay close in energy and were at least partly localised, our DFT code relaxed it in r²SCAN both without spin and as a triplet. For the charge of +1, where they lay 0.17 eV apart, the triplet was then relaxed in VASP too, and there it lies 0.69 eV lower than the closed shell, and so takes its place. No state with opposed spins and no net moment was sought.", "At a charge of −1 the defect can capture a hole from the valence-band top, which frees 2.12 eV. The energy that the atoms then give to phonons is uncertain, since before they move the captured carrier may lie partly in a band, so it isn't given, and nor is what follows from it. Any error in HSE06's gap passes into these energies. The hole is taken from its band's edge, though by this method it first traps itself in this crystal, by 0.78 eV, which would lower the zero-phonon line by as much.", "N₂ and O₂ are taken as no richer than at 1000 K and 1 bar, and all else is at 0 K. No growth is in equilibrium with so unstable a crystal. Its own atoms' chemical potentials are on average 0.06 eV higher than those that are used, and one element's may be many times that, which would shift the formation energies, but not the levels.", "By this method, the last hole at a charge of +1 is bound hardly more deeply, if at all, than one that traps itself in the perfect crystal, which gains 0.78 eV with its self-interaction avoided. So it may belong or pass to the host, and that charge may not be stable. Each charge's spin was chosen at a k-point that splits degenerate levels, and in PBEsol unless another came close there or a triplet was run as above, so a higher one may be the true one. Only the nearest neighbours are listed, so longer bonds may be left out. HSE06 often makes so wide a gap too narrow, by a few tenths of an eV or, in the widest, by over 2 eV, so levels may lie further from one edge or both than is given, and one just inside the true gap may be missed. The edges' error also passes into the formation energies of charged states, and of those with a shallow or localised carrier.", "With two or more holes, this defect may have a lower structure than the search found, since the atoms around it can then bond or move in more ways than were tried. So the values that this is likeliest to change aren't given, and the others are for the structures that were found."]}, "run_times": {"this_property": ["Our DFT code, r²SCAN single point (16 atoms, 48 k-points): 13 s on 4 vCPUs (Intel Xeon Platinum 8488C).", "Our DFT code, HSE06 single point with band energies (16 atoms, 81 k-points, bands at 3 k-points): 86 s on 16 vCPUs (AMD EPYC).", "Our DFT code, r²SCAN single point with band energies (16 atoms, 96 k-points, bands at 4 k-points): 8 s on 4 vCPUs (Intel Xeon 6975P-C).", "Our DFT code, r²SCAN DFPT Γ-point phonons, permittivity and Born charges with their ground state (16 atoms, 80 k-points, further k-points of its own for the field's response): 88 s on 4 vCPUs (Intel Xeon 6975P-C).", "pydefect, finite-size charge corrections, 13 runs: 2 to 3 s each on 4 vCPUs (AMD EPYC), summing to 36 s.", "Our DFT code, r²SCAN relaxation of a supercell's atoms, to compare its spins, 2 runs (80 atoms, 1 k-point): 1.9 min (3 steps) and 6.6 min (spin-polarised, 7 steps) on 4 vCPUs (Intel Xeon).", "Its runs, timed or not, include those on the perfect crystal, and any on an element, but not those behind its hull of competing phases."]}}